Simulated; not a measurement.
{"property": "core-level binding energies and their shifts (XPS)", "surface": "bare Si₀.₅Ge₀.₅(100), with buckled dimers (p(2×2))", "species": "Pt(MeCp)Me3 (trimethyl(methylcyclopentadienyl)platinum), after a reaction on the surface. It is split into C8H13Pt (bonded to the surface's Ge and Si) and CH3 (bonded to the surface's Si). Within the adsorbate 4 Pt–C bonds opened.", "series": ["Core levels of the products of the adsorption of Pt(MeCp)Me3 on the bare (100) faces of group IV, changing the crystal", "Core levels of the products of the adsorption of Pt(MeCp)Me3 on Si₀.₅Ge₀.₅(100), changing how the surface is ended"], "slab": "The slab was cut from the bulk crystal, with 7 atomic layers and an H-capped back. The lowest 2 layers and their H are held. Here its cell has 28 Si, 28 Ge, 32 H, Pt and 9 C in all, on 1.22 nm², which makes 0.82 of the added species per nm². The alloy is one random arrangement, with each layer half Ge and every dimer Si–Ge, whereas Ge gathers at a real face.", "definition": "A binding energy is the energy that takes one electron out of that atom's core shell, with the other electrons relaxed and the nuclei held, as in the main line of an X-ray photoelectron spectrum (XPS). It counts from the clean face's vacuum level, with the substrate's own lines held where they are on the clean face, as spectra are aligned in practice. A measured spectrum counts from the sample's Fermi level, and so lies several eV lower, so it's the distances between the lines here, the substrate's included, that compare with one. A shift is this line less the other, so that a positive one is a higher binding energy. Its initial-state part is the change in the depth of the shell's Kohn–Sham level without a hole, and its final-state part is the rest, which is negative where the hole is better screened. Satellites, multiplets and vibrations are left out.", "method": "Plane-wave PAW DFT in VASP 6.6.1, in r²SCAN, HSE06 and PBEsol, all on that one structure, with a cutoff of 450 eV, real-space projectors, Gaussian smearing of 0.05 eV, a shifted 2×2 mesh, and the Coulomb kernel cut off across the vacuum. The PAW files are Si_GW, Ge_d, H, Pt and C. Each energy is the difference of two self-consistent total energies, with and without the hole (ΔSCF). The hole is spherical and has no spin, and the rest of the core is frozen. The runs have no spin. The electron leaves the slab. Our own classical correction turns the thin slab, with a hole in every cell, into a thick solid with one hole. It treats the hole as a charge in a layered dielectric (after Komsa and Pasquarello, Phys. Rev. Lett. 110, 095505, 2013), whose permittivity is the slab's own answer to a field in r²SCAN. With a hole the bands' fillings are held, with few or no empty bands, so VASP's warnings of too few bands and of their order are expected. The energy is minimised until a step gains under 3 meV, or for at most 16 steps (twice, if those still gain over 30), in PBEsol from the ground state's orbitals, and then in each other functional from the last one's. That aims at the state which grows out of the ground state, though where the hole pulls an empty level down, electrons can drift into it. Ge's 3d shell is in the valence, so a hole in its 3p shell stands in for one in 3d. HSE06 took one point of that mesh, plus r²SCAN's change from there to the whole mesh. Charges are Bader's, from critic2, and count the hole's own. They're only a rough guide to a shift, since a hole makes its atom's basin swell, and the border between two atoms of one element moves easily. So a species' gain of Bader electrons overstates what the hole draws from the slab, most of all where its atom is bonded to the surface. A bond here is a distance within about 0.4 Å of the sum of two covalent radii.", "scale": "The calculation gives only differences, so each functional is made to match one measured line of each element, which no shift depends on: Pt 4f7/2 at 71.07 eV from the Fermi level in platinum (as given by NIST Technical Note 1289), with HSE06 made to match r²SCAN on Pt(MeCp)Me3 gas instead; C 1s at 290.84 eV in CH4 gas (as given by Wang and Chong, 2025); Ge 3d5/2 at 36.85 eV in GeH4 gas (our estimate from the unresolved doublet's 36.9 eV in Perry and Jolly, 1973, on a later calibration); Si 2p3/2 at 107.1 eV in SiH4 gas (our estimate from the 107.3 eV that Ozaki et al., 2016 give for Si 2p, which we take for the doublet's centre). ", "known_errors": "Our lab check was on bare and ended faces of Si, Ge, diamond and SiC, small organic molecules on Si and Ge, and bare III–V faces. r²SCAN missed 31 measured shifts between two lines of one element in one sample by 0.12 eV on average, or 25% of their mean size (HSE06 by 0.12 eV and PBEsol by 0.14 eV), and by 0.6 at most, and had the right sign in 24 of the 25 of 0.2 eV or more. It missed 6 distances between lines of unlike elements by 0.17 eV on average, or 0.06% (HSE06 by 0.16 eV and PBEsol by 0.24 eV), and by 0.3 at most. In a change of those from one species or surface to another it missed by 0.23 eV, or 25% of the changes' mean size. That met our own marks. It had no case like this one, with such a species on this sort of substrate, so these values' errors may be larger. A transition metal's own line in a compound is less sure: r²SCAN missed 6 measured shifts of Ti, Cr, Fe and Co between gases by 0.45 eV on average, or 18% (HSE06 by 0.30 eV). The scale of Pt is set in a metallic crystal, and carries over to other materials less well. On such scales r²SCAN's binding energies of gases were off from measurements by -0.1 to +0.1 eV for Sn, -1.2 to -0.3 eV for Ti, -1.1 to -0.3 eV for Cr, +0.3 to +0.4 eV for Fe and +0.2 to +0.9 eV for Co (at most 0.3%), and no other element was tested. A distance between such a line and another element's has that error too, and shifts between like compounds should be surer. On the molecules by which we chose the PAW files, r²SCAN's shifts differed on average from those of all-electron PySCF, whose whole core relaxes, by 0.03 eV for Pt (2%; 3 molecules; 0.05 eV in the final-state part alone), 0.05 eV for C (1%; 10 molecules; 0.03 eV in the final-state part alone), 0.04 eV for Ge (1%; 5 molecules; 0.10 eV in the final-state part alone) and 0.18 eV for Si (7%; 6 molecules; 0.11 eV in the final-state part alone). In tests on a few insulators and semiconductors, a line moved by 0.03 eV on average and 0.16 at most with the holes twice as far apart, at the same coverage (21 holes, in PBEsol); by 0.03 eV on average and 0.10 at most with a thicker slab (9 holes, in PBEsol); by 0.01 eV on average and 0.08 at most with a finer k-mesh (15 holes, in PBEsol); by 0.03 eV on average and 0.13 at most with a cutoff of 600 eV and exact projectors (9 holes, in r²SCAN). Between our thin slabs of one compound, the distance of the substrate's own lines from each other varies by up to about 0.4 eV (0.7 in SrTiO₃). No shift of a surface species from a free molecule was checked against measurements, and such a one also has the error of the face's vacuum level. The lines are for this coverage, and include the field of the species in the other cells. In three PBEsol tests outside metals, a quarter of the coverage moved a line by 0.14 to 0.37 eV, or 14 to 27% of the species' change to the vacuum level. A line also depends on its structure: bonds 0.02 Å shorter moved one molecule's Hf 4f by 0.22 eV.", "substrate": {"about": "Its own lines are of a hole on one atom near the clean slab's middle, which is only 4 Å under its outermost atoms, moved by their initial-state shifts to the mean of that element's atoms there.", "binding_energy_eV": {"Si 2p3/2": {"r²SCAN": 104.21, "HSE06": 104.23, "PBEsol": 104.29}, "Ge 3d5/2": {"r²SCAN": 33.92, "HSE06": 33.94, "PBEsol": 33.93}}, "standard_deviation_of_those_atoms'_levels_in_r²SCAN_eV": {"Si": 0.13, "Ge": 0.08}, "electronic_permittivity_in_the_slab's_middle_in_r²SCAN": 14.5, "change_of_the_vacuum_level_from_the_clean_face's_in_r²SCAN_eV": -1.13}, "lines": [{"line": "Pt 4f7/2", "atom": "Pt1", "which_is": "Pt in C8H13Pt, bonded to 3 C, and to Ge of the surface", "atoms_like_it_with_itself": 1, "bond_lengths_ang": {"C": [2.01, 2.06, 2.29], "surface Ge": [2.41]}, "height_over_the_clean_face's_outermost_heavy_atom_ang": 1.6, "doubt": "Its energy was slow to settle, probably as electrons drifted into a level that the hole pulls down. So every functional's value may include some or all of that transfer, and a measured line may be split, or lie higher. ", "binding_energy_eV": {"r²SCAN": 77.89, "HSE06": 77.81, "PBEsol": 77.42}, "shifts": [{"from": "free Pt(MeCp)Me3's Pt bonded to 8 C", "eV": {"r²SCAN": -1.1, "HSE06": -1.18, "PBEsol": -1.28}, "initial-state_part_in_r²SCAN_eV": 0.97, "final-state_part_in_r²SCAN_eV": -2.07}], "in_r²SCAN": {"bader_charge_without_and_with_the_hole_e": [0.13, 0.21], "species'_gain_of_bader_electrons_with_the_hole": 0.5, "correction_for_the_hole's_images_already_included_eV": 2.53}}, {"line": "C 1s", "atom": "C2", "which_is": "C in C8H13Pt, bonded to H and 2 C, and to Si of the surface", "atoms_like_it_with_itself": 1, "bond_lengths_ang": {"H": [1.09], "C": [1.45, 1.5], "surface Si": [2.03]}, "height_over_the_clean_face's_outermost_heavy_atom_ang": 1.0, "binding_energy_eV": {"r²SCAN": 289.44, "HSE06": 289.47, "PBEsol": 289.42}, "shifts": [{"from": "free Pt(MeCp)Me3's C bonded to H, 2 C and Pt (the mean of 2 such atoms, at 290.23 eV in r²SCAN, which lie from 290.20 to 290.27)", "eV": {"r²SCAN": -0.79, "HSE06": -0.86, "PBEsol": -0.92}, "initial-state_part_in_r²SCAN_eV": 0.82, "final-state_part_in_r²SCAN_eV": -1.61}], "in_r²SCAN": {"bader_charge_without_and_with_the_hole_e": [-0.51, -1.35], "species'_gain_of_bader_electrons_with_the_hole": 0.31, "correction_for_the_hole's_images_already_included_eV": 2.64}}, {"line": "C 1s", "atom": "C3", "which_is": "C in CH3, bonded to 3 H, and to Si of the surface", "atoms_like_it_with_itself": 1, "bond_lengths_ang": {"H": [1.09, 1.09, 1.1], "surface Si": [1.9]}, "height_over_the_clean_face's_outermost_heavy_atom_ang": 1.3, "binding_energy_eV": {"r²SCAN": 288.83, "HSE06": 288.82, "PBEsol": 288.76}, "shifts": [{"from": "free Pt(MeCp)Me3's C bonded to 3 H and Pt", "eV": {"r²SCAN": -0.45, "HSE06": -0.47, "PBEsol": -0.62}, "initial-state_part_in_r²SCAN_eV": 1.02, "final-state_part_in_r²SCAN_eV": -1.47}], "in_r²SCAN": {"bader_charge_without_and_with_the_hole_e": [-0.71, -1.38], "species'_gain_of_bader_electrons_with_the_hole": 0.28, "correction_for_the_hole's_images_already_included_eV": 2.59}}, {"line": "C 1s", "atom": "C4", "which_is": "C in C8H13Pt, bonded to H, 2 C and Pt", "atoms_like_it_with_itself": 1, "bond_lengths_ang": {"H": [1.09], "C": [1.41, 1.5], "Pt": [2.29]}, "height_over_the_clean_face's_outermost_heavy_atom_ang": 1.4, "doubt": "Its energy was slow to settle, probably as electrons drifted into a level that the hole pulls down. So every functional's value may include some or all of that transfer, and a measured line may be split, or lie higher. ", "binding_energy_eV": {"r²SCAN": 289.28, "HSE06": 289.36, "PBEsol": 289.29}, "shifts": [{"from": "free Pt(MeCp)Me3's C bonded to H, 2 C and Pt (the mean of 2 such atoms, at 289.99 eV in r²SCAN)", "eV": {"r²SCAN": -0.71, "HSE06": -0.73, "PBEsol": -0.82}, "initial-state_part_in_r²SCAN_eV": 0.98, "final-state_part_in_r²SCAN_eV": -1.69}], "in_r²SCAN": {"bader_charge_without_and_with_the_hole_e": [-0.11, -1.18], "species'_gain_of_bader_electrons_with_the_hole": 0.32, "correction_for_the_hole's_images_already_included_eV": 2.67}}, {"line": "C 1s", "atom": "C5", "which_is": "C in C8H13Pt, bonded to 3 H and Pt", "atoms_like_it_with_itself": 1, "bond_lengths_ang": {"H": [1.09, 1.09, 1.1], "Pt": [2.06]}, "height_over_the_clean_face's_outermost_heavy_atom_ang": 2.2, "binding_energy_eV": {"r²SCAN": 289.07, "HSE06": 289.11, "PBEsol": 289.0}, "shifts": [{"from": "free Pt(MeCp)Me3's C bonded to 3 H and Pt", "eV": {"r²SCAN": -0.21, "HSE06": -0.18, "PBEsol": -0.38}, "initial-state_part_in_r²SCAN_eV": 1.61, "final-state_part_in_r²SCAN_eV": -1.82}], "in_r²SCAN": {"bader_charge_without_and_with_the_hole_e": [-0.19, -1.08], "species'_gain_of_bader_electrons_with_the_hole": 0.29, "correction_for_the_hole's_images_already_included_eV": 2.74}}, {"line": "C 1s", "atom": "C6", "which_is": "C in C8H13Pt, bonded to 3 H and Pt", "atoms_like_it_with_itself": 1, "bond_lengths_ang": {"H": [1.09, 1.09, 1.09], "Pt": [2.01]}, "height_over_the_clean_face's_outermost_heavy_atom_ang": 2.5, "doubt": "Its energy was slow to settle, probably as electrons drifted into a level that the hole pulls down. So every functional's value may include some or all of that transfer, and a measured line may be split, or lie higher. ", "binding_energy_eV": {"r²SCAN": 289.46, "HSE06": 289.5, "PBEsol": 289.34}, "shifts": [{"from": "free Pt(MeCp)Me3's C bonded to 3 H and Pt", "eV": {"r²SCAN": 0.18, "HSE06": 0.21, "PBEsol": -0.04}, "initial-state_part_in_r²SCAN_eV": 2.08, "final-state_part_in_r²SCAN_eV": -1.9}], "in_r²SCAN": {"bader_charge_without_and_with_the_hole_e": [-0.14, -1.03], "species'_gain_of_bader_electrons_with_the_hole": 0.45, "correction_for_the_hole's_images_already_included_eV": 2.69}}, {"line": "C 1s", "atom": "C7", "which_is": "C in C8H13Pt, bonded to H and 2 C", "atoms_like_it_with_itself": 1, "bond_lengths_ang": {"H": [1.08], "C": [1.37, 1.42]}, "height_over_the_clean_face's_outermost_heavy_atom_ang": 3.2, "doubt": "Its energy was slow to settle, probably as electrons drifted into a level that the hole pulls down. So every functional's value may include some or all of that transfer, and a measured line may be split, or lie higher. ", "binding_energy_eV": {"r²SCAN": 289.36, "HSE06": 289.43, "PBEsol": 289.29}, "shifts": [{"from": "free Pt(MeCp)Me3's C bonded to H, 2 C and Pt (the mean of 2 such atoms, at 289.99 eV in r²SCAN)", "eV": {"r²SCAN": -0.63, "HSE06": -0.66, "PBEsol": -0.82}, "initial-state_part_in_r²SCAN_eV": 0.81, "final-state_part_in_r²SCAN_eV": -1.44}], "in_r²SCAN": {"bader_charge_without_and_with_the_hole_e": [-0.06, -1.25], "species'_gain_of_bader_electrons_with_the_hole": 0.33, "correction_for_the_hole's_images_already_included_eV": 2.81}}, {"line": "C 1s", "atom": "C8", "which_is": "C in C8H13Pt, bonded to H and 2 C", "atoms_like_it_with_itself": 1, "bond_lengths_ang": {"H": [1.08], "C": [1.37, 1.45]}, "height_over_the_clean_face's_outermost_heavy_atom_ang": 2.2, "doubt": "Its energy was slow to settle, probably as electrons drifted into a level that the hole pulls down. So every functional's value may include some or all of that transfer, and a measured line may be split, or lie higher. ", "binding_energy_eV": {"r²SCAN": 289.23, "HSE06": 289.37, "PBEsol": 289.19}, "shifts": [{"from": "free Pt(MeCp)Me3's C bonded to H, 2 C and Pt (the mean of 2 such atoms, at 290.23 eV in r²SCAN, which lie from 290.20 to 290.27)", "eV": {"r²SCAN": -1.0, "HSE06": -0.96, "PBEsol": -1.16}, "initial-state_part_in_r²SCAN_eV": 0.99, "final-state_part_in_r²SCAN_eV": -1.99}], "in_r²SCAN": {"bader_charge_without_and_with_the_hole_e": [-0.08, -1.24], "species'_gain_of_bader_electrons_with_the_hole": 0.38, "correction_for_the_hole's_images_already_included_eV": 2.66}}, {"line": "C 1s", "atom": "C9", "which_is": "C in C8H13Pt, bonded to 3 C", "atoms_like_it_with_itself": 1, "bond_lengths_ang": {"C": [1.41, 1.42, 1.49]}, "height_over_the_clean_face's_outermost_heavy_atom_ang": 2.7, "doubt": "Its energy was slow to settle, probably as electrons drifted into a level that the hole pulls down. So every functional's value may include some or all of that transfer, and a measured line may be split, or lie higher. ", "binding_energy_eV": {"r²SCAN": 289.62, "HSE06": 289.8, "PBEsol": 289.59}, "shifts": [{"from": "free Pt(MeCp)Me3's C bonded to 3 C and Pt", "eV": {"r²SCAN": -0.91, "HSE06": -0.84, "PBEsol": -1.09}, "initial-state_part_in_r²SCAN_eV": 1.12, "final-state_part_in_r²SCAN_eV": -2.03}], "in_r²SCAN": {"bader_charge_without_and_with_the_hole_e": [-0.12, -1.18], "species'_gain_of_bader_electrons_with_the_hole": 0.43, "correction_for_the_hole's_images_already_included_eV": 2.66}}, {"line": "C 1s", "atom": "C10", "which_is": "C in C8H13Pt, bonded to 3 H and C", "atoms_like_it_with_itself": 1, "bond_lengths_ang": {"H": [1.09, 1.09, 1.1], "C": [1.49]}, "height_over_the_clean_face's_outermost_heavy_atom_ang": 3.5, "binding_energy_eV": {"r²SCAN": 290.29, "HSE06": 290.32, "PBEsol": 290.14}, "shifts": [{"from": "free Pt(MeCp)Me3's C bonded to 3 H and C", "eV": {"r²SCAN": -0.52, "HSE06": -0.5, "PBEsol": -0.66}, "initial-state_part_in_r²SCAN_eV": 1.0, "final-state_part_in_r²SCAN_eV": -1.52}], "in_r²SCAN": {"bader_charge_without_and_with_the_hole_e": [-0.05, -1.16], "species'_gain_of_bader_electrons_with_the_hole": 0.28, "correction_for_the_hole's_images_already_included_eV": 3.0}}, {"line": "Ge 3d5/2", "atom": "Ge11", "which_is": "surface Ge bonded to 3 Si, and to Pt of the species", "atoms_like_it_with_itself": 1, "bond_lengths_ang": {"Si": [2.41, 2.42, 2.44], "species Pt": [2.41]}, "height_over_the_clean_face's_outermost_heavy_atom_ang": -0.6, "binding_energy_eV": {"r²SCAN": 34.42, "HSE06": 34.57, "PBEsol": 34.37}, "shifts": [{"from": "the substrate's own line", "eV": {"r²SCAN": 0.51, "HSE06": 0.63, "PBEsol": 0.44}, "initial-state_part_in_r²SCAN_eV": 0.54, "final-state_part_in_r²SCAN_eV": -0.03}], "in_r²SCAN": {"bader_charge_without_and_with_the_hole_e": [-0.02, -0.55], "correction_for_the_hole's_images_already_included_eV": 2.42}}, {"line": "Si 2p3/2", "atom": "Si12", "which_is": "surface Si bonded to Si and 2 Ge, and to C of the species", "atoms_like_it_with_itself": 1, "bond_lengths_ang": {"Si": [2.35], "Ge": [2.4, 2.56], "species C": [2.03]}, "height_over_the_clean_face's_outermost_heavy_atom_ang": -0.5, "binding_energy_eV": {"r²SCAN": 104.21, "HSE06": 104.24, "PBEsol": 104.3}, "shifts": [{"from": "the substrate's own line", "eV": {"r²SCAN": 0.0, "HSE06": 0.01, "PBEsol": 0.01}, "initial-state_part_in_r²SCAN_eV": -0.01, "final-state_part_in_r²SCAN_eV": 0.01}], "in_r²SCAN": {"bader_charge_without_and_with_the_hole_e": [0.6, -0.4], "correction_for_the_hole's_images_already_included_eV": 2.46}}, {"line": "Si 2p3/2", "atom": "Si13", "which_is": "surface Si bonded to 2 Si and Ge, and to C of the species", "atoms_like_it_with_itself": 1, "bond_lengths_ang": {"Si": [2.36, 2.36], "Ge": [2.52], "species C": [1.9]}, "height_over_the_clean_face's_outermost_heavy_atom_ang": -0.4, "binding_energy_eV": {"r²SCAN": 104.07, "HSE06": 104.09, "PBEsol": 104.14}, "shifts": [{"from": "the substrate's own line", "eV": {"r²SCAN": -0.14, "HSE06": -0.14, "PBEsol": -0.15}, "initial-state_part_in_r²SCAN_eV": -0.31, "final-state_part_in_r²SCAN_eV": 0.17}], "in_r²SCAN": {"bader_charge_without_and_with_the_hole_e": [0.83, -0.47], "correction_for_the_hole's_images_already_included_eV": 2.43}}], "agreement_of_the_functionals": {"shifts_whose_sign_they_agree_on": 11, "shifts_whose_sign_they_disagree_on": 0, "other_shifts_within_0.1_eV_of_zero_in_one_or_more": 2, "their_mean_span": "0.16 eV, or 29% of the shifts' mean size"}, "clean_face's_top_atoms'_binding_energies_in_r²SCAN_eV": ["Ge bonded to Si and 2 Ge, 0.0 Å deep: 33.40", "Si bonded to 3 Ge, 0.9 Å deep: 104.36", "Ge bonded to 2 Si and Ge, 0.0 Å deep: 33.38", "Ge bonded to 3 Si, 0.1 Å deep: 33.32", "Si bonded to Si and 2 Ge, 0.9 Å deep: 104.31", "Si bonded to 2 Si and Ge, 0.9 Å deep: 104.28", "Ge bonded to Si and 3 Ge, 1.5 Å deep: 33.81", "Si bonded to Si and 3 Ge, 1.6 Å deep: 104.17"], "structure": {"about": "In Å, with z along the outward normal. The atoms with lines are numbered, and the rest of the species and the slab's nearest atoms follow.", "cell_ang": [[11.067, 0.0, 0.0], [0.0, 11.067, 0.0], [0.0, 0.0, 25.0]], "atoms": ["Pt1 0.00 0.00 0.00", "C2 -2.65 1.48 -0.62", "C3 2.55 2.32 -0.32", "C4 -1.28 1.90 -0.20", "C5 1.45 -1.32 0.62", "C6 -1.34 -1.18 0.93", "C7 -2.69 2.09 1.61", "C8 -3.44 1.54 0.61", "C9 -1.38 2.36 1.13", "C10 -0.35 3.12 1.88", "Ge11 0.31 -1.04 -2.15", "Si12 -3.46 2.64 -2.07", "Si13 3.16 1.73 -2.02", "H -3.03 2.30 2.62", "H 0.66 2.81 1.63", "H -0.49 3.03 2.96", "H -0.43 4.18 1.62", "H -0.58 2.37 -0.89", "H -2.74 0.53 -1.16", "H -4.45 1.17 0.68", "H 3.38 2.69 0.29", "H 2.07 1.50 0.23", "H 1.82 3.13 -0.43", "H 2.40 -1.11 0.11", "H 1.20 -2.37 0.50", "H 1.57 -1.10 1.69", "H -1.34 -2.18 0.48", "H -1.04 -1.25 1.98", "H -2.32 -0.70 0.83", "Si -4.49 0.94 -3.31", "Si 1.33 0.87 -3.22", "Si 4.12 3.52 -3.22", "Ge -1.61 3.72 -3.15", "Si -1.59 -1.99 -3.31", "Si 2.07 -2.71 -2.48", "Ge 4.99 0.04 -1.65", "Ge -5.29 4.33 -1.51", "Ge -0.60 5.48 -1.64", "Ge 2.54 -0.57 -4.71", "Si -0.20 -3.29 -4.77", "Si -3.01 -0.49 -4.50", "Si -5.75 2.24 -4.77", "Ge -2.95 5.00 -4.71"]}, "run_times": ["the ground state of a slab in VASP, in PBEsol and then r²SCAN, with its answer to a field (98 atoms): 1,036 s on 16 vCPUs (AMD EPYC).", "the ground state of a slab in VASP, in PBEsol and then r²SCAN and then HSE06 (98 atoms): 1,635 s on 16 vCPUs (Intel Xeon).", "a core hole of a slab in VASP, in PBEsol and then r²SCAN, 13 runs (98 atoms): 404 to 1,304 s each on 16 vCPUs (AMD EPYC, Intel Xeon).", "a core hole of a slab in VASP, in PBEsol and then r²SCAN and then HSE06, 13 runs (98 atoms): 806 to 1,661 s each on 16 vCPUs (AMD EPYC, Intel Xeon)."]}